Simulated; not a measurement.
{"formula": "Sc2MoMn3", "space_group": "C2/m", "property": "electric field gradients and quadrupole couplings", "method": {"name": "r²SCAN", "program": "dft", "known_error": "In our tests on 74 crystals, none a known magnet or with a U, 83 quadrupole couplings lay typically 10% from the measured ones, but small ones can be far off, and in four salts with nearly degenerate d orbitals Fe's Mössbauer splittings were mostly 1.6 to 3 times too large."}, "notes": ["The gradients are for atoms at rest. Vzz is the tensor's principal value of largest size. A coupling is the size of eQVzz/h, for the isotope's tabulated quadrupole moment Q (Stone, IAEA, INDC(NDS)-0833, 2021). A site's number counts its element's sites in the structure's order.", "The gradients are those of the magnetic state, whose order, uneven filling of the orbitals or slight distortion can give a site a gradient or an asymmetry that the structure's symmetry forbids. Where it makes a site's atoms differ, the largest is given. An NQR line leaves out the hyperfine field of that order, which would split it.", "The remaining notes are on the crystal's structure and ground state.", "r²SCAN can give a metal moments that are too large, or that the real one lacks, and can choose the wrong order.", "r²SCAN's large moments on Mn made several metals' volumes over 5% too large in our tests."], "caution": "Some of these results are doubtful; see the notes after them.", "structure": {"cell": {"a": 9.134, "b": 5.228, "c": 5.15, "beta": 124.24}, "sites": [["Sc", "4i", 0.3751, 0, 0.6267], ["Mo", "2a", 0, 0, 0], ["Mn", "2c", 0, 0, 0.5], ["Mn", "4e", 0.25, 0.25, 0]], "relaxed_in": "r²SCAN", "starting_structure": "a calculated one from the Alexandria database"}, "values": {"sites": {"Sc": {"Vzz_1e21_V_per_m2": 1.34, "asymmetry": 0.47, "Vzz_axis": "at 14° to its shortest bond (to Mn)", "isotope": "45Sc", "quadrupole_coupling_size_MHz": 7.13, "highest_NQR_line_MHz": 1.49}, "Mo": {"Vzz_1e21_V_per_m2": -5.59, "asymmetry": 0.67, "isotope": "95Mo", "quadrupole_coupling_size_MHz": 2.97, "highest_NQR_line_MHz": 0.832}, "Mn1": {"Vzz_1e21_V_per_m2": -2.15, "asymmetry": 0.71, "isotope": "55Mn", "quadrupole_coupling_size_MHz": 17.1, "highest_NQR_line_MHz": 4.76}, "Mn2": {"Vzz_1e21_V_per_m2": -2.51, "asymmetry": 0.21, "isotope": "55Mn", "quadrupole_coupling_size_MHz": 20.0, "highest_NQR_line_MHz": 5.95}}}, "ground_state": {"method": "r²SCAN", "program": "dft", "energy_above_hull_meV_per_atom": 71, "magnetic_order": "antiferromagnetic"}, "notes_on_the_results": {"notes": ["At Mo, Mn1 and Mn2, a coarser mesh of k-points may change the gradient by up to a quarter, or by 0.04 × 10²¹ V/m² where it is small.", "The remaining notes are on the crystal's structure and ground state.", "In its magnetic order, a distortion shifts atoms by up to 0.06 Å, which is averaged out in the structure that is given."]}, "run_times": {"this_property": ["r²SCAN single point with electric field gradients, 2 runs (12 atoms, spin-polarised): 1.9 min (480 k-points) and 2.9 min (972 k-points) on 16 vCPUs."]}}